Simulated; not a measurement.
{"formula": "CsPuSnTe3", "space_group": "P2_1/m", "property": "relaxed structure and formation energy", "method": {"name": "r²SCAN+rVV10", "program": "dft", "known_error": "On compounds of Pa to Cm in our tests, with or without rVV10, it missed over 50 measured formation enthalpies by 0.07 to 0.08 eV per atom and 147 volumes by 2.2% on average."}, "notes": ["A learned potential took the relaxation's first steps, and DFT finished it. No distortion of lower symmetry was looked for, except any that an order of spins or orbitals brings, so the crystal may be unstable against one.", "The values with spin–orbit coupling rest on a further run, with no atom moved and the spins started along c. All the others leave it out. With Pa to Cm we haven't tested the coupling's effect on the formation energy against measurement, and it can differ much between functionals and between programs.", "The hull is built from a list of measured and predicted phases of these elements, in the same method. Most of those were relaxed by a learned potential and then loosely by DFT, which in a few left the potential's cell as it was.", "In our tests the cohesive energies of Th to Cm missed by up to 1 eV per atom.", "The density takes Pu's mass number as 244.", "A label such as Te1 counts that element's sites, in the structure's order.", "The formation energy is relative to bcc Cs, distorted δ-Pu (not its usual form, antiferromagnetic in r²SCAN+rVV10, unlike the real metal), grey Sn and trigonal Te.", "Our list of phases has no other structure of this formula, so none was compared.", "A partly filled 5f shell has several states in r²SCAN, and a calculation can end in one that is up to 0.1 eV per atom above the lowest, with another gap and another ranking of the magnetic orders.", "The moments on plutonium are the spins alone, without the orbital moment, which opposes the spin and is usually as large or larger. The real moments on plutonium, and their order, may be quite different, or they may vanish. With five 5f electrons plutonium's real moment is about 1 μB at most, and with six it is zero, so a larger spin here doesn't mean a larger real moment.", "Plutonium has no stable isotope, so this crystal is radioactive.", "With moments on an open 5f shell, the gap in r²SCAN+rVV10 was typically one to two thirds of HSE06's in our tests, both without spin–orbit coupling, which may narrow them.", "r²SCAN+rVV10 can choose the wrong magnetic order, or give one to a crystal that really has none."], "caution": "Some of these results are doubtful; see the notes after them.", "values": {"formation_energy_eV_per_atom": -1.062, "energy_above_hull_meV_per_atom": 11, "cohesive_energy_eV_per_atom": 3.64, "band_gap_eV": 0.58, "gap_is_direct": false, "least_direct_gap_eV": 0.68, "density_g_per_cm3": 5.89, "volume_Å3_per_atom": 41.27, "magnetic_order": "ferromagnetic", "kind_of_order_is_decided_in_this_method": false, "net_moment_μB_per_formula_unit": 5.0, "formation_energy_with_spin_orbit_eV_per_atom": -1.041, "band_gap_with_spin_orbit_eV": 0.54, "dimensions_of_bonding": 3, "is_polar": false, "nearest_neighbours_Å": {"Sn–Te": 2.84, "Pu–Te": 3.12, "Cs–Te": 3.79}, "neighbours": {"Cs": "7 Te at 3.79 to 4.08 Å and 1 Sn at 3.86 Å", "Pu": "6 Te at 3.12 to 3.19 Å [PuTe₆ octahedron]", "Sn": "3 Te (1 at 2.84 and 2 at 2.99 Å) and 2 Sn at 3.26 Å [SnTe₃, with angles of 96 and 101°]", "Te1": "1 Sn at 2.84 Å, 2 Pu at 3.16 Å and 2 Cs at 3.90 Å", "Te2": "3 Pu (2 at 3.12 and 1 at 3.13 Å) and 2 Cs at 3.79 Å", "Te3": "2 Sn at 2.99 Å, 1 Pu at 3.19 Å and 3 Cs (1 at 3.98 and 2 at 4.08 Å)"}, "lowest_mixture_of_other_formulas": [{"formula": "CsPuTe2", "space_group": "P6_3/mmc", "share_of_atoms": 0.667, "formation_energy_eV_per_atom": -1.468, "structure_is_from": "Alexandria"}, {"formula": "SnTe", "space_group": "Fm-3m", "share_of_atoms": 0.333, "formation_energy_eV_per_atom": -0.283, "structure_is_from": "the Materials Project"}], "energy_above_that_mixture_meV_per_atom": 11}, "structure": {"cell": {"a": 9.731, "b": 4.464, "c": 12.211, "beta": 111.01}, "sites": [["Cs", "2e", 0.2233, 0.25, 0.2726], ["Pu", "2e", 0.6304, 0.25, 0.1594], ["Sn", "2e", 0.1285, 0.25, 0.5538], ["Te", "2e", 0.1239, 0.25, 0.7847], ["Te", "2e", 0.6094, 0.25, 0.8974], ["Te", "2e", 0.6595, 0.25, 0.4283]], "relaxed_in": "r²SCAN+rVV10", "before_relaxation": {"source": "a calculated one from the Alexandria database", "space_group": "P2_1/m", "cell": {"a": 9.925, "b": 4.511, "c": 12.211, "beta": 110.6}, "sites": [["Cs", "2e", 0.2267, 0.25, 0.2698], ["Pu", "2e", 0.6379, 0.25, 0.1558], ["Sn", "2e", 0.1283, 0.25, 0.5601], ["Te", "2e", 0.1242, 0.25, 0.7947], ["Te", "2e", 0.5909, 0.25, 0.8916], ["Te", "2e", 0.6635, 0.25, 0.4216]]}}, "notes_on_the_results": {"notes": ["Through its 6 Te, Pu shares edges with 4 Pu and 2 Sn. Through its 3 Te, Sn shares edges with 2 Pu, and corners with 2 Sn (Sn–Te–Sn 96°). That count leaves out Cs.", "The magnetic order is undecided, since the states that were compared may fill their orbitals differently.", "The band gap is indirect, from a point near k = (0, 0.05, 0) to a point near k = (0, 0.44, 0). Both edges of the gap belong to the majority spin. The least direct gap within one spin lies at Γ. Here k is in the reciprocal axes of the conventional cell.", "Spin–orbit coupling changes the gap by at most a third, and on average narrows the direct gaps by under a third of the least one, so the bands are taken not to be inverted by it.", "A run with spin–orbit coupling can settle in several states, so it was started both afresh and from the saved density of a run without the coupling. The start from the density gives the values with the coupling, since it ended 17 meV per Pu atom below the fresh start, which had a gap of 0.22 eV. These starts can't rule out a still lower state. Each run that read the density was on the DFT code, and its time includes a repeat of the run that saved it."]}, "run_times": {"relaxation_and_ground_state": ["The learned potential PET-OMat, first guess at the structure, which DFT may not use (12 atoms): 9 s on 4 vCPUs (AMD EPYC).", "r²SCAN+rVV10 single point (12 atoms, 18 k-points, spin-polarised): 2.5 min on 4 vCPUs (Intel Xeon).", "r²SCAN+rVV10 single point, 14 runs (spin-polarised): from 41 s (12 atoms, 36 k-points, light settings) to 11 min (24 atoms, 36 k-points) on 16 vCPUs (Intel Xeon), summing to 34 min.", "r²SCAN+rVV10 relaxation, 4 runs (spin-polarised): from 2.7 min (12 atoms, 72 k-points, 2 steps) to 8.6 min (24 atoms, 24 k-points, 7 steps) on 16 vCPUs (Intel Xeon), summing to 23 min.", "r²SCAN+rVV10 relaxation, 2 runs (24 atoms, spin-polarised): 7.0 min (36 k-points, 2 steps) and 19 min (24 k-points, 9 steps) on 32 vCPUs (Intel Xeon).", "r²SCAN+rVV10 single point with band energies, 4 runs (12 atoms, spin-polarised): from 1.9 min (30 k-points, bands at 20 k-points) to 2.5 min (72 k-points, bands at 97 k-points) on 16 vCPUs (Intel Xeon), summing to 8.6 min.", "r²SCAN+rVV10+SOC single point with band energies, 2 runs (12 atoms, 30 k-points): 11 min (bands at 20 k-points) and 24 min (with a search for the band edges over many further k-points) on 16 vCPUs (Intel Xeon).", "r²SCAN+rVV10+SOC single point with band energies, 2 runs (12 atoms, 30 k-points): 23 min (bands at 20 k-points) and 2.7 h (with a search for the band edges over many further k-points) on 4 vCPUs (Intel Xeon).", "Together these used 53 vCPU-hours."]}}